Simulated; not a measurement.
{"formula": "Rh3Te4", "space_group": "C2/m", "property": "relaxed structure and formation energy", "method": {"name": "r²SCAN", "program": "dft", "known_error": "On compounds other than oxides and halides in our tests, it missed measured formation enthalpies by 0.06 eV per atom and volumes by 1.6% on average. Its competing phases and elements may have used any of our builds. Put on one zero, their energies agreed within 0.13 meV per atom in nine of ten, but about one magnetic run in fifty ended in another state."}, "notes": ["A learned potential took the relaxation's first steps, and DFT finished it. No distortion of lower symmetry was looked for, except any that an order of spins or orbitals brings, so the crystal may be unstable against one.", "The values with spin–orbit coupling rest on a further run, with no atom moved. All the others leave it out.", "The hull is built from a list of measured and predicted phases of these elements, in the same method. Most of those were relaxed by a learned potential and then loosely by DFT, which in a few left the potential's cell as it was.", "In our tests the cohesive energies of 22 transition metals missed by 0.4 eV per atom on average, and a compound carries its elements' errors in proportion.", "The states at the Fermi level are averaged over about 0.1 eV.", "A label such as Rh1 counts that element's sites, in the structure's order.", "The formation energy is relative to fcc Rh and trigonal Te.", "The relaxed crystal is itself among the listed phases, one from the Materials Project."], "structure": {"cell": {"a": 13.037, "b": 3.973, "c": 6.873, "beta": 119.13}, "sites": [["Rh", "2a", 0, 0, 0], ["Rh", "4i", 0.2648, 0, 0.2817], ["Te", "4i", 0.1217, 0, 0.4532], ["Te", "4i", 0.3661, 0, 0.021]], "relaxed_in": "r²SCAN", "before_relaxation": {"source": "a calculated one from the Materials Project", "space_group": "C2/m", "cell": {"a": 13.015, "b": 3.984, "c": 6.85, "beta": 119.02}, "sites": [["Rh", "2a", 0, 0, 0], ["Rh", "4i", 0.2652, 0, 0.2821], ["Te", "4i", 0.1211, 0, 0.4536], ["Te", "4i", 0.3656, 0, 0.0193]]}}, "values": {"formation_energy_eV_per_atom": -0.429, "energy_above_hull_meV_per_atom": 0, "cohesive_energy_eV_per_atom": 4.06, "band_gap_eV": 0.0, "states_at_fermi_level_per_eV_per_atom": 0.41, "unenhanced_sommerfeld_coefficient_mJ_per_K2_per_mol_of_atoms": 0.97, "density_g_per_cm3": 8.75, "volume_Å3_per_atom": 22.21, "magnetic_order": "none", "formation_energy_with_spin_orbit_eV_per_atom": -0.42, "band_gap_with_spin_orbit_eV": 0.0, "states_at_fermi_level_with_spin_orbit_per_eV_per_atom": 0.42, "dimensions_of_bonding": 3, "is_polar": false, "nearest_neighbours_Å": {"Rh–Te": 2.61}, "neighbours": {"Rh1": "6 Te (4 at 2.69 and 2 at 2.72 Å) and 2 Rh at 3.03 Å [RhTe₆ octahedron, angles 85 to 95°]", "Rh2": "6 Te at 2.61 to 2.78 Å and 1 Rh at 3.03 Å [RhTe₆ octahedron, angles 80 to 100°]", "Te1": "4 Rh (2 at 2.61, 1 at 2.65 and 1 at 2.72 Å)", "Te2": "5 Rh (3 at 2.69 and 2 at 2.78 Å)"}, "lowest_mixture_of_other_formulas": [{"formula": "RhTe", "space_group": "P2_1/c", "share_of_atoms": 0.571, "formation_energy_eV_per_atom": -0.397, "structure_is_by_analogy": true}, {"formula": "RhTe2", "space_group": "C2/m", "share_of_atoms": 0.429, "formation_energy_eV_per_atom": -0.469, "structure_is_by_analogy": true}], "energy_above_that_mixture_meV_per_atom": -1}, "measured": ["Measured: band gap 0 eV (Cr3S4 type, metallic, no gap)."], "notes_on_the_results": {"notes": ["Through its 6 Te, Rh1 shares faces with 2 Rh, edges with 2 Rh, and corners with 12 Rh (Rh–Te–Rh 125 to 132°). Through its 6 Te, Rh2 shares a face with 1 Rh, edges with 6 Rh, and corners with 6 Rh (Rh–Te–Rh 125 to 132°).", "The RhTe₂ in the mixture lies 37 meV per atom below a measured form, which is in space group Pa-3 (COD 4124648).", "Another structure of this formula, in space group C2/m too but with its atoms arranged differently, lies 16 meV per atom above the crystal.", "No lower state came from starting with parallel or opposed spins."]}, "run_times": {"relaxation_and_ground_state": ["r²SCAN single point, 10 runs (7 atoms): from 8 s (225 k-points, light settings) to 17 s (560 k-points) on 4 vCPUs (AMD EPYC), summing to 1.9 min.", "r²SCAN single point, 4 runs (14 atoms, spin-polarised, light settings): from 10 s (135 k-points) to 35 s (144 k-points) on 16 vCPUs (AMD EPYC), summing to 73 s.", "r²SCAN relaxation (7 atoms, 240 k-points, 8 steps): 8 s on 16 vCPUs (AMD EPYC).", "r²SCAN single point with band energies (7 atoms, 288 k-points, bands at 414 k-points): 12 s on 16 vCPUs (AMD EPYC).", "r²SCAN single point with density of states (7 atoms, 135 k-points, 1,080-point k-mesh for the density of states): 6 s on 16 vCPUs (AMD EPYC).", "r²SCAN+SOC single point with density of states (7 atoms, 135 k-points, 1,080-point k-mesh for the density of states): 24 s on 16 vCPUs (AMD EPYC).", "Together these used 40 vCPU-minutes."]}}